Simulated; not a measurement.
{"series": "Binding of L, with a charge of −1, to give Al(III) with 3 × L, at a net charge of 0", "what_changes": "the ligand L", "about": "These values are gathered from the members' own records, and the series may have further members that aren't given here. A pair of members is compared in the methods that have both. The methods disagree on it if two put it in opposite orders, each by more than any stated margin, and it's otherwise too close to tell if one is within that margin. Signs are counted likewise. A percentage is null where the mean size is within the margin. Agreement between methods doesn't show that they're right.", "quantities": [{"quantity": "log₁₀ K of binding, with 12 outer waters", "methods_and_checks": ["Single points in def2-TZVPD and SMD water, with any CCSD(T) in a local approximation (DLPNO) and near its basis limit, on B3LYP-D4's structures and vibrations of the lowest forms that a learned potential proposed, at 25 °C. Any CCSD(T) has ωB97M-V's outer waters. All methods share their arrangements, which scatter by about 6 kJ/mol a solute, so small differences between members may be chance. Against 553 binding constants that were measured, or follow from measured constants, ωB97M-V's values with 12 outer waters were 2.5 powers of ten off on average (50% of their mean size), with a mean error of +1.8. The other methods' average misses were: PBE0-D3(BJ) 3.3, r²SCAN-D4 2.9, CCSD(T) 2.5 (on 131). Between like-charged cases that differ only in the ion or the ligand, the 2741 changes were off by 67% of their measured mean size, and 92% of the 1754 of a power of ten or more had the right sign. Within one oxidation state, the 2708 changes were off by 67% of their measured mean size, and 92% of the 1736 of a power of ten or more had the right sign. The check of ωB97M-V, whose marks were 2 powers of ten, 50% and 85%, was missed."], "members": [{"member": "acetate, as C₂H₃O₂⁻", "note": "[Al(C₂H₃O₂)₂(H₂O)₄]⁺ + C₂H₃O₂⁻ ⇌ [Al(C₂H₃O₂)₃(H₂O)₃] + H₂O.", "ωB97M-V": 0.1, "PBE0-D3(BJ)": 1.1, "r²SCAN-D4": 0.0, "CCSD(T)": 0.0}, {"member": "fluoride, as F⁻", "note": "[AlF₂(H₂O)₄]⁺ + F⁻ ⇌ [AlF₃(H₂O)₃] + H₂O.", "ωB97M-V": 4.6, "PBE0-D3(BJ)": 3.9, "r²SCAN-D4": 3.8, "CCSD(T)": 6.1}, {"member": "glycinate, as C₂H₄NO₂⁻", "note": "[Al(C₂H₄NO₂)₂(H₂O)₂]⁺ + C₂H₄NO₂⁻ ⇌ [Al(C₂H₄NO₂)₃] + 2 H₂O.", "ωB97M-V": 3.5, "PBE0-D3(BJ)": 4.2, "r²SCAN-D4": 1.8, "CCSD(T)": 3.8}, {"member": "peroxide, as HO₂⁻", "note": "[Al(HO₂)₂(H₂O)₄]⁺ + HO₂⁻ ⇌ [Al(HO₂)₃(H₂O)₃] + H₂O.", "ωB97M-V": 4.9, "PBE0-D3(BJ)": 4.0, "r²SCAN-D4": 3.1, "CCSD(T)": 5.6}], "agreement": {"margin": 0.5, "all methods": {"on_each_member's_sign": {"agree": 3, "disagree": 0, "too_close_to_tell": 1}, "on_each_pair's_order": {"agree": 3, "disagree": 0, "too_close_to_tell": 3}}, "PBE0-D3(BJ) against ωB97M-V": {"on_each_member's_sign": {"agree": 3, "disagree": 0, "too_close_to_tell": 1}, "on_each_pair's_order": {"agree": 3, "disagree": 0, "too_close_to_tell": 3}, "mean_difference": 0.025, "mean_absolute_difference_as_percent_of_the_mean_size": 25.2, "mean_absolute_difference_in_changes_between_members_as_percent_of_their_mean_size": 45.8}, "r²SCAN-D4 against ωB97M-V": {"on_each_member's_sign": {"agree": 3, "disagree": 0, "too_close_to_tell": 1}, "on_each_pair's_order": {"agree": 5, "disagree": 0, "too_close_to_tell": 1}, "mean_difference": -1.1, "mean_absolute_difference_as_percent_of_the_mean_size": 33.6, "mean_absolute_difference_in_changes_between_members_as_percent_of_their_mean_size": 38.7}, "CCSD(T) against ωB97M-V": {"on_each_member's_sign": {"agree": 3, "disagree": 0, "too_close_to_tell": 1}, "on_each_pair's_order": {"agree": 5, "disagree": 0, "too_close_to_tell": 1}, "mean_difference": 0.6, "mean_absolute_difference_as_percent_of_the_mean_size": 19.8, "mean_absolute_difference_in_changes_between_members_as_percent_of_their_mean_size": 33.5}}}, {"quantity": "log₁₀ K of binding, with no outer waters", "methods_and_checks": ["Single points in def2-TZVPD and SMD water, with any CCSD(T) in a local approximation (DLPNO) and near its basis limit, on B3LYP-D4's structures and vibrations of the lowest forms that a learned potential proposed, at 25 °C. Each species' form was chosen by ωB97M-V, allowing for outer waters, and so needn't be its lowest without them, or in another method. Against 553 binding constants that were measured, or follow from measured constants, ωB97M-V's values with no outer waters were 9.3 powers of ten off on average (185% of their mean size), with a mean error of +9.3. The other methods' average misses were: PBE0-D3(BJ) 10.0, r²SCAN-D4 10.1, LC-ωPBE-D3(BJ) 10.4, CCSD(T) 9.1 (on 188). Between like-charged cases that differ only in the ion or the ligand, the 2741 changes were off by 121% of their measured mean size, and 93% of the 1754 of a power of ten or more had the right sign. Within one oxidation state, the 2708 changes were off by 120% of their measured mean size, and 93% of the 1736 of a power of ten or more had the right sign. The check of ωB97M-V, whose marks were 2 powers of ten, 50% and 85%, was missed."], "members": [{"member": "acetate, as C₂H₃O₂⁻", "note": "[Al(C₂H₃O₂)₂(H₂O)₄]⁺ + C₂H₃O₂⁻ ⇌ [Al(C₂H₃O₂)₃(H₂O)₃] + H₂O.", "ωB97M-V": 9.6, "PBE0-D3(BJ)": 9.9, "r²SCAN-D4": 10.4, "LC-ωPBE-D3(BJ)": 9.6, "CCSD(T)": 9.4}, {"member": "fluoride, as F⁻", "note": "[AlF₂(H₂O)₄]⁺ + F⁻ ⇌ [AlF₃(H₂O)₃] + H₂O.", "ωB97M-V": 19.4, "PBE0-D3(BJ)": 19.3, "r²SCAN-D4": 20.2, "LC-ωPBE-D3(BJ)": 18.5, "CCSD(T)": 20.9}, {"member": "glycinate, as C₂H₄NO₂⁻", "note": "[Al(C₂H₄NO₂)₂(H₂O)₂]⁺ + C₂H₄NO₂⁻ ⇌ [Al(C₂H₄NO₂)₃] + 2 H₂O.", "ωB97M-V": 15.3, "PBE0-D3(BJ)": 15.8, "r²SCAN-D4": 14.9, "LC-ωPBE-D3(BJ)": 16.8, "CCSD(T)": 15.6}, {"member": "peroxide, as HO₂⁻", "note": "[Al(HO₂)₂(H₂O)₄]⁺ + HO₂⁻ ⇌ [Al(HO₂)₃(H₂O)₃] + H₂O.", "ωB97M-V": 13.1, "PBE0-D3(BJ)": 13.1, "r²SCAN-D4": 14.2, "LC-ωPBE-D3(BJ)": 12.7, "CCSD(T)": 13.8}], "agreement": {"margin": 0.5, "all methods": {"on_each_member's_sign": {"agree": 4, "disagree": 0}, "on_each_pair's_order": {"agree": 6, "disagree": 0}}, "PBE0-D3(BJ) against ωB97M-V": {"on_each_member's_sign": {"agree": 4, "disagree": 0}, "on_each_pair's_order": {"agree": 6, "disagree": 0}, "mean_difference": 0.175, "mean_absolute_difference_as_percent_of_the_mean_size": 1.6, "mean_absolute_difference_in_changes_between_members_as_percent_of_their_mean_size": 6.6}, "r²SCAN-D4 against ωB97M-V": {"on_each_member's_sign": {"agree": 4, "disagree": 0}, "on_each_pair's_order": {"agree": 6, "disagree": 0}, "mean_difference": 0.575, "mean_absolute_difference_as_percent_of_the_mean_size": 5.4, "mean_absolute_difference_in_changes_between_members_as_percent_of_their_mean_size": 14.2}, "LC-ωPBE-D3(BJ) against ωB97M-V": {"on_each_member's_sign": {"agree": 4, "disagree": 0}, "on_each_pair's_order": {"agree": 6, "disagree": 0}, "mean_difference": 0.05, "mean_absolute_difference_as_percent_of_the_mean_size": 4.9, "mean_absolute_difference_in_changes_between_members_as_percent_of_their_mean_size": 24.1}, "CCSD(T) against ωB97M-V": {"on_each_member's_sign": {"agree": 4, "disagree": 0}, "on_each_pair's_order": {"agree": 6, "disagree": 0}, "mean_difference": 0.575, "mean_absolute_difference_as_percent_of_the_mean_size": 4.7, "mean_absolute_difference_in_changes_between_members_as_percent_of_their_mean_size": 17.4}}}, {"quantity": "the product's shortest bond from the centre to that ligand, in Å", "methods_and_checks": ["B3LYP-D4 in C-PCM water, with no outer waters. Each species' form was chosen by ωB97M-V, allowing for outer waters, and so needn't be its lowest without them, or in another method."], "members": [{"member": "acetate, as C₂H₃O₂⁻", "note": "In [Al(C₂H₃O₂)₃(H₂O)₃].", "B3LYP-D4": 1.881}, {"member": "fluoride, as F⁻", "note": "In [AlF₃(H₂O)₃].", "B3LYP-D4": 1.754}, {"member": "glycinate, as C₂H₄NO₂⁻", "note": "In [Al(C₂H₄NO₂)₃].", "B3LYP-D4": 1.883}, {"member": "peroxide, as HO₂⁻", "note": "In [Al(HO₂)₃(H₂O)₃].", "B3LYP-D4": 1.854}]}]}